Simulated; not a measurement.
{"formula": "Ag2Cu2NpS4", "space_group": "C2/m", "property": "effective masses", "method": {"name": "r²SCAN without spin–orbit coupling or phonons, as the bare bands' conductivity masses, averaged over each edge's carriers at 300 K", "program": "The DFT code and BoltzTraP2 26.3.1", "known_error": "We have no test on magnets or on bands as narrow as its electrons', whose masses depend strongly on the functional, and whose real carriers often hop as small polarons."}, "notes": ["A carrier's mass is the harmonic mean over directions.", "The distance to the next band is the least at one k-point, among the states within 0.1 eV of the edge.", "The masses are averaged over magnetic domains.", "The moments are held in their order, which a real crystal may have lost at 300 K. Another order, even of nearly the same energy, can halve or double a heavy mass.", "In reality an actinide's 5f bands are much changed by spin–orbit coupling and by correlation, which are left out, so the figures for any edge that is made of them are only a rough guide.", "The remaining notes are on the crystal's structure and ground state.", "A partly filled 5f shell has several states in r²SCAN, and a calculation can end in one that is up to 0.1 eV per atom above the lowest, with another gap and another ranking of the magnetic orders.", "The ground state's moments on neptunium are the spins alone, without the orbital moments that spin–orbit coupling brings. The real moments on neptunium, and their order, may be quite different, or they may vanish.", "r²SCAN puts the filled 5f levels of neptunium too high and the empty ones too low, so the real gap may be much wider than r²SCAN's.", "r²SCAN can choose the wrong magnetic order, or give one to a crystal that really has none."], "caution": "Some of these results are doubtful; see the notes after them.", "structure": {"cell": {"a": 13.877, "b": 3.89, "c": 7.484, "beta": 121.29}, "sites": [["Ag", "4i", 0.135, 0, 0.7302], ["Cu", "4i", 0.3186, 0, 0.6173], ["Np", "2a", 0, 0, 0], ["S", "4i", 0.2261, 0, 0.2503], ["S", "4i", 0.4902, 0, 0.2452]], "relaxed_in": "r²SCAN", "starting_structure": "a calculated one from the Alexandria database"}, "values": {"electron_mass_mₑ": 3.8, "electron_masses_by_direction_mₑ": {"along b": 2.8, "at 7° from a": 3.2, "at 7° from the normal to the ab plane": 9.0}, "electron_density_of_states_mass_mₑ": 5.4, "effective_density_of_conduction_states_at_300_K_per_cm3": 3.2e+20, "distance_to_the_next_conduction_band_of_its_spin_eV": 0.1, "hole_mass_mₑ": 0.75, "hole_masses_by_direction_mₑ": {"along b": 0.31, "along c": 1.8, "normal to the bc plane": 3.7}, "hole_density_of_states_mass_mₑ": 1.1, "effective_density_of_valence_states_at_300_K_per_cm3": 3e+19, "distance_to_the_next_valence_band_of_its_spin_eV": 0.26}, "ground_state": {"method": "r²SCAN", "program": "dft", "energy_above_hull_meV_per_atom": 28, "magnetic_order": "antiferromagnetic"}, "notes_on_the_results": {"notes": ["The gap of these bands, 0.50 eV, is well under HSE06's, 1.33, so their edges may be other states than the real ones, or have other shapes.", "The magnetic cell is twice as large as the crystal's primitive cell. That folds the bands, so the next band can be the same one, brought from another wavevector."]}, "run_times": {"this_property": ["r²SCAN single point with band energies, 5 runs (18 atoms, 120 k-points, spin-polarised): from 2.6 min (bands at 92 k-points) to 6.3 min (bands at 320 k-points) on 16 vCPUs (Intel Xeon), summing to 24 min.", "BoltzTraP2, band interpolation and Boltzmann transport (18 atoms, 12 bands, 614 irreducible k-points): 11 s on 4 vCPUs (AMD EPYC).", "Together these used 6.5 vCPU-hours."]}}